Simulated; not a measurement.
{"material": "P2₁/m Nb₂Se₃(10-1) on P2₁/m HfTe₃(001)", "family": "joints between two conductors", "design": {"substrate": "HfTe3", "film": "Nb2Se3", "fit": 1}, "method": "One abrupt interface between two stoichiometric slabs in vacuum, at 0 K, with the film strained to the substrate. Indices are on the axes of each space group's standard setting. Each crystal was relaxed beforehand in r²SCAN+rVV10 in VASP. The learned potential PET-MAD ranked its faces and endings, and with D3 chose the arrangement, and but for magnetic metals and some other magnets set the film's thinning and inner displacements and each slab's far face, which DFT holds as they are. r²SCAN+rVV10 in our DFT code (PAW, 480 eV, dipole correction) relaxed up to 6 Å on each side of the interface, and the same atoms of each slab alone, for up to three pairs of endings. The values are those of the pair with the highest work of separation less the cost of its two cuts, which is the potential's less what the bare slabs gain in DFT.", "check_against_measurements": {"summary": "The works were compared with published values for 30 pairs. The 6 pairs of solid elements, whose values rest on estimated surface energies, were 0.27 J/m² off (root mean square), but the 24 of a metal on a carbide, nitride or boride, mostly measured as liquid drops and then raised by 28% (the median by which the solid metals' calculated surface energies exceed their liquids' measured surface tensions), were 1.3 J/m² too high on average, and their differences hardly beat predicting none (1.15 against 1.26 J/m²). The work functions of 41 faces, nearly all of elements, were 0.31 eV off, and 0.11 eV too low on average. Works between other compounds, and the distance, are unchecked. About a fifth of the library was added after this comparison: most of its magnets, ordered alloys and semimetals, every crystal of over 24 atoms, and those with Pr, Nd or a noble gas.", "properties": {"work of separation": {"bar": "missed, with an error in a change of 1.18 J/m², against a bar of 0.45 and 1.44 for predicting no change", "least_change_taken_as_resolved": "1.45 J/m²"}, "contact potential": {"bar": "missed, with an error in a change of 0.41 eV, against a bar of 0.30 and 0.82 for predicting no change", "least_change_taken_as_resolved": "0.45 eV"}}}, "warnings": ["Nothing tests how far the two crystals would react in time, or whether this interface could be grown. Other faces, endings or oxygen contents can give very different values."], "substrate": {"formula": "HfTe3", "space_group": "P2_1/m", "lattice_lengths_A": [5.902, 3.93, 10.174], "face": "(001)", "cells_in_the_ending": 1, "outer_planes_before_relaxing": "Te₂, Hf at 1.7 Å, Te at 2.8 Å", "on_the_relaxed_bare_face": "each element's outermost atom lies at a depth of 0.0 Å for Te and 1.7 Å for Hf", "bare_work_function_eV": 5.03}, "film": {"formula": "Nb2Se3", "space_group": "P2_1/m", "lattice_lengths_A": [6.554, 3.453, 9.237], "face": "(10-1)", "cells_in_the_ending": 1, "outer_planes_before_relaxing": "Se₂, NbSe at 0.6 Å, Nb₂ at 1.8 Å, NbSe at 3.1 Å", "on_the_relaxed_bare_face": "each element's outermost atom lies at a depth of 0.0 Å for Se and 1.0 Å for Nb", "note": "The lattice lengths are the unstrained crystal's, and the bare levels the strained film's.", "bare_work_function_eV": 4.85}, "fit": "2 cells of Nb₂Se₃(10-1) on 3 of HfTe₃(001), with [010] along [1-10], in 69.6 Å² and 88 atoms; the film is strained by +4.1% and −2.9% in the plane and −0.3% along its normal", "values": {"work_of_separation_J_per_m2": 0.34, "shortest_distance_across_A": 3.52, "contact_potential_eV": -0.18}, "standard_errors": {}, "definitions": {"work_of_separation_J_per_m2": "The energy to part the interface into two relaxed slabs, with the film still strained.", "shortest_distance_across_A": "The shortest distance between an atom of the substrate and one of the film.", "contact_potential_eV": "The film's work function less the substrate's, on the bare faces that join."}, "search": ["the learned potential PET-MAD, with D3's dispersion, relaxed 32 placings, and has a work of separation of 0.35 J/m² for this one", "HfTe₃ ends, before relaxing and in one cell of its face, in Te₂, Hf at 1.7 Å, Te at 2.8 Å", "Nb₂Se₃ ends, before relaxing and in one cell of its face, in Se₂, NbSe at 0.6 Å, Nb₂ at 1.8 Å, NbSe at 3.1 Å"], "other_endings": [], "bonding": "shortest distance across 3.52 Å (Se–Te, the film's atom first); contacts within 1.17 times their covalent radii and 0.7 Å of both atoms' shortest: none", "structure": {"cell_A": [[3.93, 5.902, 0.0], [-7.861, 5.902, 0.0], [0.0, 0.0, 43.2]], "symbols": "Te Te Hf Te Te Hf Te Te Te Te Hf Te Te Hf Te Te Te Te Hf Te Te Hf Te Te Te Te Hf Te Te Hf Te Te Te Te Hf Te Te Hf Te Te Te Te Hf Te Te Hf Te Te Se Se Se Nb Nb Nb Nb Se Se Se Se Se Se Nb Nb Nb Nb Se Se Se Se Se Se Nb Nb Nb Nb Se Se Se Se Se Se Nb Nb Nb Nb Se Se Se", "substrate_atoms": 48, "positions_from_the_learned_potential_A": [[-2.94, 6.8, 6.9], [-2.95, 9.63, 6.93], [-0.98, 8.21, 8.58], [-4.91, 5.26, 9.74], [-2.95, 8.2, 10.77], [-6.88, 5.26, 11.92], [-4.91, 3.84, 13.56], [-0.98, 6.65, 13.62], [-2.95, 8.23, 16.95], [-2.95, 11.04, 17.01], [-4.91, 3.72, 18.65], [-0.97, 6.67, 19.8], [-2.94, 9.61, 20.83], [-2.93, 6.66, 21.98], [-4.92, 5.23, 23.59], [-0.99, 8.08, 23.67], [-6.87, 6.8, 6.9], [0.98, 3.73, 6.93], [-4.91, 8.21, 8.58], [2.95, 5.26, 9.74], [0.98, 2.3, 10.77], [0.98, 5.26, 11.92], [-4.91, 9.74, 13.56], [-4.91, 6.65, 13.62], [0.98, 2.32, 16.95], [0.98, 5.14, 17.01], [-4.91, 9.62, 18.65], [-4.91, 6.68, 19.8], [0.97, 3.71, 20.84], [-6.88, 6.7, 21.99], [2.95, 5.19, 23.5], [-4.88, 8.07, 23.64], [0.99, 6.8, 6.9], [-2.95, 3.73, 6.93], [-0.98, 2.3, 8.58], [-0.98, 5.26, 9.74], [-2.95, 2.3, 10.77], [-2.95, 5.26, 11.92], [-0.98, 3.84, 13.56], [-0.98, 0.75, 13.62], [-2.95, 2.32, 16.95], [-2.95, 5.14, 17.01], [-0.98, 3.72, 18.65], [-0.98, 0.79, 19.81], [-2.94, 3.71, 20.85], [0.97, 6.69, 22.0], [-0.97, 5.23, 23.67], [-1.0, 2.12, 23.87], [-3.73, 8.04, 36.21], [2.57, 5.65, 36.3], [-0.76, 5.98, 35.86], [-1.26, 8.46, 35.39], [-3.85, 10.32, 34.62], [1.13, 4.47, 34.5], [-1.41, 6.36, 33.33], [-1.96, 8.87, 33.03], [-5.25, 9.14, 32.86], [1.18, 6.68, 32.67], [-1.49, 6.42, 30.49], [-2.92, 9.92, 30.14], [1.62, 4.25, 30.07], [1.07, 6.77, 29.75], [-1.54, 8.4, 28.68], [-4.42, 8.65, 28.49], [0.95, 4.71, 27.7], [0.41, 7.17, 27.23], [-2.95, 7.55, 26.72], [-4.44, 11.01, 26.94], [-5.7, 5.09, 36.21], [0.6, 2.7, 36.3], [-2.72, 3.03, 35.86], [-3.23, 5.51, 35.39], [-5.81, 7.37, 34.62], [-0.83, 1.52, 34.5], [-3.37, 3.4, 33.33], [-3.93, 5.92, 33.03], [-7.22, 6.19, 32.86], [-0.79, 3.73, 32.67], [-3.46, 3.47, 30.42], [-4.91, 6.94, 30.3], [-0.35, 1.31, 30.04], [-0.89, 3.82, 29.77], [-3.3, 5.9, 28.64], [-6.3, 5.95, 28.45], [-1.06, 1.77, 27.66], [-1.54, 4.28, 27.28], [-4.85, 4.52, 27.05], [1.44, 2.17, 26.87]], "relaxed_positions_A": [[-2.94, 6.8, 6.9], [-2.95, 9.63, 6.93], [-0.98, 8.21, 8.58], [-4.91, 5.26, 9.74], [-2.95, 8.2, 10.77], [-6.88, 5.26, 11.92], [-4.91, 3.84, 13.56], [-0.98, 6.65, 13.62], [-2.95, 8.23, 16.95], [-2.95, 11.04, 17.01], [-4.91, 3.72, 18.65], [-0.98, 6.68, 19.78], [-2.94, 9.62, 20.84], [-2.94, 6.67, 21.98], [-4.93, 5.26, 23.58], [-0.98, 8.07, 23.68], [-6.87, 6.8, 6.9], [0.98, 3.73, 6.93], [-4.91, 8.21, 8.58], [2.95, 5.26, 9.74], [0.98, 2.3, 10.77], [0.98, 5.26, 11.92], [-4.91, 9.74, 13.56], [-4.91, 6.65, 13.62], [0.98, 2.32, 16.95], [0.98, 5.14, 17.01], [-4.91, 9.62, 18.65], [-4.91, 6.68, 19.78], [0.97, 3.72, 20.85], [-6.87, 6.71, 21.98], [2.95, 5.23, 23.49], [-4.88, 8.08, 23.64], [0.99, 6.8, 6.9], [-2.95, 3.73, 6.93], [-0.98, 2.3, 8.58], [-0.98, 5.26, 9.74], [-2.95, 2.3, 10.77], [-2.95, 5.26, 11.92], [-0.98, 3.84, 13.56], [-0.98, 0.75, 13.62], [-2.95, 2.32, 16.95], [-2.95, 5.14, 17.01], [-0.98, 3.72, 18.65], [-0.99, 0.8, 19.79], [-2.94, 3.72, 20.86], [0.97, 6.7, 21.99], [-0.97, 5.25, 23.65], [-0.99, 2.14, 23.82], [-3.71, 8.03, 36.3], [2.59, 5.64, 36.39], [-0.74, 5.97, 35.95], [-1.24, 8.45, 35.48], [-3.82, 10.31, 34.71], [1.15, 4.46, 34.59], [-1.39, 6.34, 33.42], [-1.94, 8.86, 33.12], [-5.23, 9.13, 32.95], [1.2, 6.67, 32.76], [-1.47, 6.4, 30.53], [-2.92, 9.87, 30.21], [1.64, 4.25, 30.13], [1.09, 6.77, 29.79], [-1.49, 8.4, 28.74], [-4.45, 8.64, 28.55], [0.91, 4.66, 27.75], [0.41, 7.15, 27.27], [-2.96, 7.56, 26.8], [-4.43, 10.98, 26.98], [-5.68, 5.08, 36.3], [0.63, 2.69, 36.39], [-2.7, 3.01, 35.95], [-3.2, 5.5, 35.48], [-5.79, 7.36, 34.71], [-0.81, 1.51, 34.59], [-3.35, 3.39, 33.42], [-3.9, 5.91, 33.12], [-7.2, 6.18, 32.95], [-0.77, 3.72, 32.76], [-3.45, 3.45, 30.46], [-4.9, 6.93, 30.38], [-0.34, 1.32, 30.11], [-0.87, 3.82, 29.8], [-3.32, 5.89, 28.7], [-6.34, 5.94, 28.53], [-1.05, 1.75, 27.71], [-1.57, 4.26, 27.32], [-4.86, 4.55, 27.07], [1.44, 2.15, 26.9]], "largest_force_eV_per_A": 0.079}, "run_times": ["structure search with the learned potential PET-MAD and D3 (88 atoms): 108 s on 16 vCPUs (AMD EPYC).", "r²SCAN+rVV10 relaxation of a slab in our DFT code, 3 runs (40 to 88 atoms): 44 to 216 s each on 16 vCPUs (AMD EPYC, Intel Xeon).", "r²SCAN+rVV10 single point of a slab in our DFT code, 3 runs (40 to 88 atoms): 42 to 269 s each on 16 vCPUs (AMD EPYC)."]}